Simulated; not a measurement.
{"subject": "Diffusion of one Ag adatom on Re(0001)", "series": ["Adatoms on Re(0001), in which the adatom changes", "Ag adatoms on metals' close-packed faces, in which the substrate's metal changes"], "substrate": "The cell has Re₆₄ and one adatom, in 11.01 × 11.01 Å at 60°, and is 22.2 Å high. It was cut from the hcp crystal (a = 2.752 Å in r²SCAN+rVV10, and r²SCAN+rVV10's c/a of 1.618), with close-packed rows along x, and its lowest 32 atoms are held. The clean slab was relaxed in each semilocal method, also from one random shake, which found nothing lower by over 0.02 eV. No other reconstruction was tried, whatever the real face does.", "method": {"r²SCAN+rVV10": "Plane-wave PAW in the DFT code, with a cutoff of 450 eV (the middle of a smooth one), 3 × 3 k-points centred on Γ, Gaussian smearing of 0.15 eV extrapolated to zero, and a dipole correction. Sites and saddles were run without spin, unless a test of each found a lower magnetic state. Each site and saddle is converged to 0.03 eV/Å on DFT's own forces, and each saddle's DFT curvature along its path is negative or nearly zero, unless a doubt says otherwise. Forces had an SCF tolerance of 1e-6 eV an atom, which is looser than the default. Each energy had the default, and the program's search for lower electronic states.", "PBEsol": "Converged in the same way at its own lattice constant (-0.0%), with a cutoff of 420 eV. Its points began at r²SCAN+rVV10's, and it had no search of its own for other sites or paths.", "RPBE": "Converged in the same way at its own lattice constant (+1.2%), with a cutoff of 420 eV. Its points began at r²SCAN+rVV10's, and it had no search of its own for other sites or paths.", "search": "The learned potential PET-MAD-S v1.6.0 and then PET-OMAD-S v1.0.0, corrected to this case's 13 r²SCAN+rVV10 points, proposed the structures. From 6 unlike places it found 2 sites and traced 2 paths between sites, and 5 exchanges with one surface atom, of which DFT followed the lowest if it came within about 0.6 eV of the hops. Every energy here is DFT's, but which sites a saddle joins, and the stability of each point in other directions, rest on that corrected potential. An exchange that DFT didn't follow can still end far below the adatom's lowest site.", "left_out": "The energies have no zero-point or thermal part, and no spin–orbit coupling. The cell is neutral, and the surface has no defects but those named."}, "known_errors": ["Against 87 measured barriers on flat faces, mostly of metals, r²SCAN+rVV10's median error is 26% (0.08 eV), more often too high than too low, which misses our mark of 20%. Between cases that share an adatom or a substrate and differ by over 0.1 eV, it has the right order in 169 of 186 pairs, with a mean error of 47% of the mean difference. The measurements have errors too, and those of different laboratories sometimes differ severalfold. On the 67 that all three have, the median errors are 25% in r²SCAN+rVV10, 26% in PBEsol and 19% in RPBE.", "Against 26 measured adsorption energies of metal atoms, nearly all on metals, r²SCAN+rVV10's median error is 26% (0.53 eV; always guessing the measured median gives 15%), and it binds too strongly in 21. That misses our mark of 10%.", "A harder search from other starts, begun on another potential, was made for 24 random cases of this sort. It changed none of 31 barriers by over 0.03 eV, and 2 more had a value in only one of the searches. Rearranged structures are only met by chance, and it met one over 0.1 eV below the usual search's lowest in 1 of those cases. In one its lowest site was 1.6 eV (20%) higher.", "In 15 random cases on flat metals, two more layers with a finer k-mesh and more vacuum changed barriers by a mean of 0.01 eV (2% of their mean size) and at most 0.03 eV, and adsorption energies by a mean of 0.04 eV (1% or less of their mean size) and at most 0.14 eV. In 1 case the larger cell gave no barrier. In one more the two cells' lowest sites were unlike structures, 2.8 eV apart.", "In 11 random cases on flat metals, a wider cell changed barriers by a mean of 0.01 eV (3% of their mean size) and at most 0.07 eV, and adsorption energies by a mean of 0.04 eV (1% of their mean size) and at most 0.11 eV. In one more the two cells' lowest sites were unlike structures, 1.1 eV apart."], "meanings": "An adsorption energy is from the clean slab and the free atom, and is negative where the atom binds. A barrier for hopping is the highest saddle on the lowest route that was found from the adatom's lowest site to a copy of it, less that site's energy. A structure counts as rearranged, and not as a site, if an atom of the slab has left its place, or if the adatom lies over 2 Å below where it would touch the slab from above (by covalent radii).", "energies_eV": {"barrier for hopping, in the easiest direction": {"r²SCAN+rVV10": 0.115, "PBEsol": 0.124, "RPBE": 0.09}, "adsorption energy": {"r²SCAN+rVV10": -3.061, "PBEsol": -2.982, "RPBE": -2.191}}, "agreement_between_methods": ["The barrier for hopping spans 0.034 eV among these 3 methods, or 31% of their mean size.", "The adsorption energy spans 0.870 eV among these 3 methods, or 32% of their mean size.", "They agree on the sign of each energy that more than one of them gives."], "rates_per_second": {"about": "At 25, 100, 250 and 400 °C, for crossing one copy of that saddle from the site that its barrier counts from, by transition-state theory with no tunnelling or recrossing. Every method takes r²SCAN+rVV10's prefactors, which treat the adatom alone, on a held slab, as a quantum harmonic oscillator. The prefactors haven't been checked against measurements, and an error of 0.1 eV in a barrier changes a rate 49-fold at 25 °C and 5.6-fold at 400 °C.", "hopping, in the easiest direction": {"prefactor": "1.4e12, 1.4e12, 1.4e12, 1.4e12 (from vibrations of 1.7, 1.7 and 4.1 THz at the site, and 2.0 and 4.1 THz across the saddle)", "note": "The barrier is under 3 kT from 100 °C in RPBE, and from 250 °C in r²SCAN+rVV10 and PBEsol. The motion is then no longer by separate hops, and the rate is only a scale.", "r²SCAN+rVV10": "1.5e10, 3.8e10, 1.1e11, 1.9e11", "PBEsol": "1.1e10, 2.9e10, 8.7e10, 1.6e11", "RPBE": "4.1e10, 8.2e10, 1.8e11, 2.9e11", "fastest_over_slowest": "3.8, 2.9, 2.1, 1.8"}}, "routes_in_r²SCAN+rVV10": {"barrier for hopping, in the easiest direction": "Routes of this height span the whole plane. On the corrected potential one of them has 2 moves, of 1.6 and 1.5 Å, and advances by (2.8, 0.0) Å."}, "sites_and_saddles_in_r²SCAN+rVV10": {"lowest site": {"place": "an hcp hollow (above an atom of the second layer)", "nearest_neighbours_A": "3 Re at 2.77", "height_over_the_clean_slab's_outermost_atom_A": 2.27, "most_displaced_atom_of_the_slab": "Re, by 0.03 Å", "adatom's_Bader_charge_e": -0.02, "adatom's_Hirshfeld_moment_muB": 0.0, "change_in_the_work_function_eV": -0.46, "atoms_around_the_adatom_A": "Ag 0.00 0.00 0.00; Re 0.00 1.61 -2.25; Re 1.40 -0.81 -2.25; Re -1.40 -0.81 -2.25; Re 2.75 1.59 -2.26; Re -2.75 1.59 -2.26; Re 0.00 -3.18 -2.26"}, "saddle of the hop": {"energy_over_the_lowest_site_eV": 0.115, "place": "a bridge", "nearest_neighbours_A": "2 Re at 2.71, 1 Re at 3.21", "height_over_the_clean_slab's_outermost_atom_A": 2.32, "most_displaced_atom_of_the_slab": "Re, by 0.04 Å", "adatom's_Bader_charge_e": 0.01, "adatom's_Hirshfeld_moment_muB": 0.0, "change_in_the_work_function_eV": -0.46, "adatom's_rough_share_of_the_motion_along_the_path": 0.99, "atoms_around_the_adatom_A": "Ag 0.00 0.00 0.00; Re 0.80 1.16 -2.31; Re -0.60 -1.28 -2.31; Re -1.95 1.12 -2.28; Re 2.16 -1.25 -2.29; Re -0.58 3.52 -2.32; Re -3.34 -1.25 -2.32"}, "other site 1": {"energy_over_the_lowest_site_eV": 0.068, "place": "an fcc hollow (above no atom of the second layer)", "nearest_neighbours_A": "3 Re at 2.79", "height_over_the_clean_slab's_outermost_atom_A": 2.31, "most_displaced_atom_of_the_slab": "Re, by 0.03 Å", "adatom's_Bader_charge_e": 0.0, "adatom's_Hirshfeld_moment_muB": 0.0, "change_in_the_work_function_eV": -0.46, "atoms_around_the_adatom_A": "Ag 0.00 0.00 0.00; Re -1.38 0.80 -2.29; Re 0.00 -1.60 -2.29; Re 1.39 0.80 -2.29; Re -2.75 -1.59 -2.30; Re 0.00 3.17 -2.30; Re 2.75 -1.59 -2.30"}}, "clean_surface": {"work_function_eV": {"r²SCAN+rVV10": 5.11, "PBEsol": 5.07, "RPBE": 4.8}, "top_layer's_d_band_centre_from_the_Fermi_level_eV": {"r²SCAN+rVV10": {"Re": -0.39}}}, "free_atom": {"moment_muB": {"r²SCAN+rVV10": 1.0, "PBEsol": 1.0, "RPBE": 1.0}}, "run_times": ["r²SCAN+rVV10 relaxation of a bulk metal in the DFT code (2 atoms): 15 s on 8 vCPUs (AMD EPYC).", "r²SCAN+rVV10 relaxation of a clean slab (64 atoms): 492 s on 16 vCPUs (AMD EPYC).", "search for sites and paths on the learned potential PET-MAD-S v1.6.0 (65 atoms): 246 s on 8 vCPUs (AMD EPYC).", "r²SCAN+rVV10 single points that steer the search in the DFT code, 2 runs (65 atoms): 10 to 16 s each on one H100.", "search for sites and paths on the learned potential PET-OMAD-S v1.0.0, corrected to the DFT points so far, 3 runs (65 atoms): 85 to 257 s each on 8 vCPUs (AMD EPYC).", "r²SCAN+rVV10 points that settle a minimum, and its search for lower states, in the DFT code, 2 runs (65 atoms): 42 to 50 s each on one H100.", "r²SCAN+rVV10 points that settle a saddle, and its search for lower states, in the DFT code (65 atoms): 38 s on one H100.", "r²SCAN+rVV10 single point of a clean slab, with the search for lower states, in the DFT code (64 atoms): 367 s on 16 vCPUs (AMD EPYC).", "r²SCAN+rVV10 states of a free atom in the DFT code (1 atoms): 28 s on 8 vCPUs (AMD EPYC).", "r²SCAN+rVV10 single points for the adatom's vibrations in the DFT code, 2 runs (65 atoms): 20 s each on one H100.", "PBEsol relaxation of a bulk metal in the DFT code (2 atoms): 9 s on 8 vCPUs (AMD EPYC).", "PBEsol relaxation of a clean slab, 2 runs (64 atoms): 19 to 189 s each on 16 vCPUs (AMD EPYC).", "PBEsol single point of a clean slab, with the search for lower states, in the DFT code (64 atoms): 184 s on 16 vCPUs (AMD EPYC).", "PBEsol states of a free atom in the DFT code (1 atoms): 9 s on 8 vCPUs (AMD EPYC).", "PBEsol points that settle a minimum, and its search for lower states, in the DFT code, 2 runs (65 atoms): 24 to 26 s each on one H100.", "PBEsol points that settle a saddle, and its search for lower states, in the DFT code (65 atoms): 42 s on one H100.", "RPBE relaxation of a bulk metal in the DFT code (2 atoms): 8 s on 8 vCPUs (AMD EPYC).", "RPBE relaxation of a clean slab, 2 runs (64 atoms): 14 to 177 s each on 16 vCPUs (AMD EPYC).", "RPBE single point of a clean slab, with the search for lower states, in the DFT code (64 atoms): 188 s on 16 vCPUs (AMD EPYC).", "RPBE states of a free atom in the DFT code (1 atoms): 10 s on 8 vCPUs (AMD EPYC).", "RPBE points that settle a minimum, and its search for lower states, in the DFT code, 2 runs (65 atoms): 27 to 28 s each on one H100.", "RPBE points that settle a saddle, and its search for lower states, in the DFT code (65 atoms): 32 s on one H100."]}